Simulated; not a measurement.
{"formula": "Ac(OH)2I", "space_group": "P2_1/m", "property": "refractive index and optical absorption", "method": {"name": "r²SCAN with spin–orbit coupling, by independent particles, with the shift that would give HSE06's gap without the coupling, and without excitons, local fields or phonons", "program": "dft", "known_error": "In our tests it missed 15 measured gaps of compounds of Tl, Pb or Bi by 0.4 eV on average, mostly too low, and eight refractive indices were 4% too high."}, "notes": ["Each transition is smeared by 0.1 eV, which limits how well an onset is placed.", "The remaining notes are on the crystal's structure and ground state.", "The gap in r²SCAN+rVV10 is typically 20 to 30% too narrow, by our tests.", "With spin–orbit coupling a gap in r²SCAN+rVV10 is usually too narrow, so it needn't be nearer the real one than the gap without."], "caution": "The crystal's structure or ground state is in some doubt; see the notes after the results.", "values": {"refractive_index_at_long_wavelengths": 1.97, "electronic_permittivity": 3.89, "refractive_index_at_589_nm": 2.02, "refractive_index_at_589_nm_by_polarisation": {"at 14° from a": 2.0, "along b": 2.01, "at 11° from c": 2.05}, "birefringence_at_long_wavelengths": 0.047, "birefringence_at_589_nm": 0.048, "abbe_number": 31, "onset_of_direct_absorption_at_1_per_μm_eV": 4.92, "onset_above_band_gap_eV": 0.48, "onset_of_direct_absorption_at_10_per_μm_eV": 5.64, "direct_absorption_at_589_nm_per_μm": 0, "efficiency_of_an_ideal_solar_cell_0.5_μm_thick_by_direct_absorption_percent": 0.0}, "structure": {"cell": {"a": 6.69, "b": 4.247, "c": 7.745, "beta": 114.56}, "sites": [["Ac", "2e", 0.1906, 0.25, 0.3848], ["O", "2e", 0.0687, 0.25, 0.6536], ["O", "2e", 0.604, 0.25, 0.4329], ["H", "2e", 0.1865, 0.25, 0.7801], ["H", "2e", 0.5957, 0.25, 0.305], ["I", "2e", 0.7189, 0.25, 0.9383]], "relaxed_in": "r²SCAN+rVV10", "starting_structure": "a guess, made by putting other elements into a structure that a learned potential had relaxed, and scaling its cell"}, "ground_state": {"method": "r²SCAN+rVV10", "program": "dft", "energy_above_hull_meV_per_atom": 0, "magnetic_order": "none"}, "notes_on_the_results": {"notes": ["Every transition is moved up by 0.51 eV, which without the coupling would make the least direct gap 4.75 eV, as in HSE06. The coupling narrows r²SCAN's least direct gap by 0.31 eV, to 3.93 eV, which the shift makes 4.44 eV. It narrows r²SCAN's band gap by 0.31 eV, and the same change turns the 4.75 eV in HSE06 into 4.44 eV.", "Direct absorption that is under 1 per μm, but can still matter in a thick piece, begins at the least direct gap of 4.44 eV.", "Some polarisation reaches 1 per μm at 4.72 eV, and at 5.23 eV all of them do, a spread of 0.52 eV. The first polarisation lies at 5° from a and the last at 8° from c, 79° apart.", "Up to 11 eV, the mean ε₂, smoothed by 0.1 eV, has a peak of 7.0 at 7.2 eV.", "Without the coupling, by the same functional and shift, absorption would reach 1 per μm at 5.04 eV, which is 0.29 eV above its band gap of 4.75 eV; the spread between polarisations would be 0.69 eV; the index at 589 nm would be 2.01; the Abbe number would be 31.8; a film's efficiency would be 0.0%.", "The onsets share the error of HSE06's gap. In our tests on crystals other than halides to which it gave 4 to 6 eV, HSE06 missed 14 measured band gaps by 0.4 eV on average, nearly always too narrow, and 28 edges of absorption by as much, either way.", "The remaining notes are on the crystal's structure and ground state.", "The crystal's strongest bonds, judged by their lengths, formed layers before its relaxation, and now form a three-dimensional network."]}, "run_times": {"this_property": ["r²SCAN single point, 2 runs (12 atoms): 15 s (48 k-points) and 44 s (200 k-points) on 4 vCPUs (Intel Xeon).", "r²SCAN single point with band energies (12 atoms, 48 k-points, bands at 100 k-points): 8 s on 16 vCPUs (Intel Xeon).", "r²SCAN single point with band energies (12 atoms, 48 k-points, bands at 5 k-points): 18 s on 4 vCPUs (Intel Xeon).", "HSE06 single point with band energies (12 atoms, 45 k-points, bands at 3 k-points): 33 s on 16 vCPUs (Intel Xeon).", "r²SCAN+SOC single point with band energies (12 atoms, 48 k-points, with a search for the band edges over many further k-points): 2.9 min on 16 vCPUs (Intel Xeon).", "r²SCAN+SOC single point with independent-particle optics (12 atoms, 96 k-points, 2,592-point k-mesh for the optics, 130 empty bands): 24 min on 32 vCPUs (Intel Xeon).", "r²SCAN single point with independent-particle optics (12 atoms, 96 k-points, 2,592-point k-mesh for the optics, 65 empty bands): 3.9 min on 16 vCPUs (Intel Xeon).", "r²SCAN single point with independent-particle optics (12 atoms, 96 k-points, 65 empty bands, k·p interpolation between the k-points): 7.2 min on 4 vCPUs (Intel Xeon).", "Together these used 15 vCPU-hours."]}}